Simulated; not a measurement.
{"formula": "Pt5AuZn2", "space_group": "Pbam", "property": "orbital make-up of the electronic states", "method": {"name": "r²SCAN, with Löwdin's projections of the states", "program": "our DFT code", "known_error": "In our tests on 61 crystals, our DFT code and VASP agreed within 0.05 eV on a centre and 1 point on a share nine times in ten, but another choice of orbitals often changes a share by 10 to 60% of itself, and typically moves a centre by 0.1 eV, or by 0.3 for an early metal's d and 0.7 for a metal's p."}, "notes": ["Our DFT code projects the states on free atoms' orbitals, made orthogonal by Löwdin's method, and our own script averages over energy, so counts and shares are approximate.", "A shell's centre is the mean energy of the middle 80% of its filled states, over all its element's atoms, and its marks are the means around their 10% and 90% points. Its count includes its share of the bonds, so a formally empty shell has one too.", "In our tests against measurement (in arXiv:1505.05245 and arXiv:2007.11150), r²SCAN put the d states of Zn and Cd 1.6 to 3.2 eV too high.", "Energies are from the Fermi level, and states are counted down to −12 eV, or −17 for Zn 3d. A shell may have gaps between its marks, so its centre is a mean and needn't be a level. Weight in a distant band can pull a mark far out, and the centre too.", "Densities of states are of both spins, and are converged to about 5%, except beside narrow peaks and in dips. Those at the Fermi level are averaged over about 0.1 eV, so beside a steep edge they take in its tail.", "The rest of the states lies in shells that aren't named, such as most elements' outer s, or in no orbital, as between the atoms. Most metals' empty p shells aren't projected on, so their neighbours' counts and shares take in part of that weight.", "These states are calculated without spin–orbit coupling, which would split Au 5d and Pt 5d."], "values": {"filled_shells": {"Pt 5d": {"electrons_per_atom": 9.1, "centre_eV": -3.12, "lower_mark_eV": -5.9, "upper_mark_eV": -0.9}, "Au 5d": {"electrons_per_atom": 9.7, "centre_eV": -4.67, "lower_mark_eV": -6.6, "upper_mark_eV": -2.0}, "Zn 3d": {"electrons_per_atom": 10.0, "centre_eV": -7.11, "lower_mark_eV": -7.5, "upper_mark_eV": -5.9}}, "states_at_the_fermi_level_per_eV_per_atom": 0.77, "mean_states_per_eV_per_atom_in_ranges_from_the_fermi_level": {"−1.5 to 0 eV": 0.98, "−0.3 to 0 eV": 0.93, "0 to 0.3 eV": 0.65, "0 to 1.5 eV": 0.28}, "shares_at_the_fermi_level_percent": {"Pt 5d": 73, "Au 5d": 5, "Zn 3d": 1, "the rest": 21}, "states_at_the_fermi_level_per_eV_per_atom_of_its_element": {"Pt 5d": 0.9, "Au 5d": 0.34, "Zn 3d": 0.017}}, "structure": {"cell": {"a": 5.52, "b": 11.04, "c": 3.955}, "sites": [["Pt", "2a", 0, 0, 0], ["Pt", "4g", 0.0073, 0.2483, 0], ["Pt", "4h", 0.2461, 0.8721, 0.5], ["Au", "2c", 0, 0.5, 0], ["Zn", "4h", 0.247, 0.1264, 0.5]], "relaxed_in": "r²SCAN", "starting_structure": "a calculated one from the Alexandria database"}, "ground_state": {"method": "r²SCAN", "program": "our DFT code", "energy_above_hull_meV_per_atom": 38, "magnetic_order": "none"}, "notes_on_the_results": {"notes": ["Within 1.5 eV of the Fermi level the density of states, per eV and atom and averaged over about 0.1 eV, is highest (1.62) at −1.40 eV. Within 1.5 eV of the Fermi level it is lowest (0.069) at +1.35 eV."]}, "run_times": {"this_property": ["Our DFT code, r²SCAN single point with density of states (16 atoms, 252 k-points, 1,224-point k-mesh for the density of states): 40 s on 16 vCPUs (AMD EPYC)."]}}